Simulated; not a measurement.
{"formula": "BaCo2P2", "space_group": "P3_221", "property": "band gap", "method": {"name": "HSE06, without phonons or spin–orbit coupling, but for the values that name the coupling", "program": "dft", "known_error": "In our tests on eight compounds of Cr, Fe, Co or Ni without moments, HSE06's gap was always wider than the measured one, by 0.5 to 2.3 eV, about as much as it lay above plain r²SCAN's."}, "notes": ["If this gap lies between the filled and the empty d levels of Co, HSE06 may overstate it, since in pyrite it sets such levels over 1 eV farther apart than GW does (Zhang and Jiang, 2021, Front. Chem. 9, 747972).", "HSE06's band edges were sought on its k-mesh, at points where the ground state's bands lie at or near their edges, and where its own levels pointed to a narrower gap. So a place that symmetry doesn't fix is usually taken from those bands, and is only rough.", "The change that spin–orbit coupling makes to the gap is from HSE06 made self-consistent with it.", "Coordinates of k are in the reciprocal axes of the conventional cell.", "The remaining notes are on the crystal's structure and ground state.", "r²SCAN puts the magnetic metals Cr, Fe and Co too low in energy beside many of their compounds, so one that has been made can seem unstable, most of all where that element is among its competing phases."], "structure": {"cell": {"a": 6.596, "c": 6.944}, "sites": [["Ba", "3a", 0.4055, 0, "2/3"], ["Co", "3a", 0.8822, 0, "2/3"], ["Co", "3b", 0.4871, 0, "1/6"], ["P", "6c", 0.1317, 0.7943, 0.0429]], "relaxed_in": "r²SCAN", "starting_structure": "a guess, made by putting other elements into a known structure and scaling its cell"}, "values": {"band_gap_eV": 0.61, "gap_type": "indirect", "valence_top_at": "near k = (0.25, 0.25, 0)", "conduction_bottom_at": "near k = (0, 0.23, 0.18)", "least_direct_gap_eV": 0.71, "least_direct_gap_at": "near k = (0, 0.26, 0.18)", "band_gap_with_spin_orbit_eV": 0.55, "valence_top_with_spin_orbit_at": "H", "least_direct_gap_with_spin_orbit_eV": 0.62}, "ground_state": {"method": "r²SCAN", "program": "dft", "energy_above_hull_meV_per_atom": 236, "band_gap_eV": 0.2, "magnetic_order": "none"}, "notes_on_the_results": {"notes": ["The remaining notes are on the crystal's structure and ground state.", "The crystal lies 236 meV per atom above another structure of this formula, one built by analogy with a form of BaNi₂P₂, in space group I4/mmm."]}, "run_times": {"this_property": ["HSE06 single point with band energies, 6 runs (15 atoms): from 54 s (36 k-points, bands at 12 k-points) to 3.4 min (4×4×4 k-mesh, bands at 8 k-points) on 16 vCPUs (Intel Xeon), summing to 12 min.", "r²SCAN+SOC single point with band energies (15 atoms, 4×4×4 k-mesh, with a search for the band edges over many further k-points): 26 s on 16 vCPUs (Intel Xeon).", "HSE06+SOC single point with band energies, 3 runs (15 atoms, 36 k-points): from 8.0 min (bands at 5 k-points) to 21 min (bands at 19 k-points) on 32 vCPUs (Intel Xeon), summing to 43 min.", "Together these used 26 vCPU-hours."]}}